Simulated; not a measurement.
{"formula": "MgPuI4", "space_group": "P2/m", "property": "relaxed structure and formation energy", "method": {"name": "r²SCAN+rVV10", "program": "dft", "known_error": "On compounds of Pa to Cm in our tests, with or without rVV10, it missed over 50 measured formation enthalpies by 0.07 to 0.08 eV per atom and 147 volumes by 2.2% on average."}, "notes": ["A learned potential took the relaxation's first steps, and DFT finished it. No distortion of lower symmetry was looked for, except any that an order of spins or orbitals brings, so the crystal may be unstable against one.", "The hull is built from a list of measured and predicted phases of these elements, in the same method. Most of those were relaxed by a learned potential and then loosely by DFT, which in a few left the potential's cell as it was.", "In our tests the cohesive energies of Th to Cm missed by up to 1 eV per atom.", "The density takes Pu's mass number as 244.", "A label such as I1 counts that element's sites, in the structure's order.", "Our list of phases has no other structure of this formula, so none was compared.", "A partly filled 5f shell has several states in r²SCAN, and a calculation can end in one that is up to 0.1 eV per atom above the lowest, with another gap and another ranking of the magnetic orders. In our tests, r²SCAN's volumes for metals with moments on plutonium ran from 6% too small to 10% too large. In our tests, r²SCAN put plutonium's dihalides, Pu₂Cl₅ and Pu₂Br₅ 50 to 150 meV per atom below mixtures of the metal and the trihalide. That is doubtful, since a study of the phase diagram of Pu and PuCl₃ found no lower chloride (Los Alamos report LADC-5728).", "The moments on plutonium are the spins alone, without the orbital moment, which opposes the spin and is usually as large or larger. The real moments on plutonium, and their order, may be quite different, and in many such metals they vanish. With five 5f electrons plutonium's real moment is about 1 μB at most, and with six it is zero, so a larger spin here doesn't mean a larger real moment.", "Plutonium has no stable isotope, so this crystal is radioactive.", "Without a U, r²SCAN+rVV10 can turn an insulating oxide or halide with moments into a metal.", "r²SCAN+rVV10 can give a metal moments that are too large, or that the real one lacks, and can choose the wrong order."], "caution": "Some of these results are doubtful; see the notes after them.", "structure": {"cell": {"a": 6.958, "b": 4.16, "c": 7.802, "beta": 92.28}, "sites": [["Mg", "1a", 0, 0, 0], ["Pu", "1f", 0, 0.5, 0.5], ["I", "2m", 0.2646, 0, 0.3089], ["I", "2n", 0.2421, 0.5, 0.8568]], "relaxed_in": "r²SCAN+rVV10", "before_relaxation": {"source": "a calculated one from the Alexandria database", "space_group": "P2/m", "cell": {"a": 7.536, "b": 4.27, "c": 7.862, "beta": 91.81}, "sites": [["Mg", "1a", 0, 0, 0], ["Pu", "1f", 0, 0.5, 0.5], ["I", "2m", 0.2387, 0, 0.312], ["I", "2n", 0.223, 0.5, 0.8559]]}}, "values": {"formation_energy_eV_per_atom": -1.267, "energy_above_hull_meV_per_atom": 45, "cohesive_energy_eV_per_atom": 3.16, "band_gap_eV": 0.0, "states_at_fermi_level_per_eV_per_atom": 0.06, "unenhanced_sommerfeld_coefficient_mJ_per_K2_per_mol_of_atoms": 0.15, "density_g_per_cm3": 5.71, "volume_Å3_per_atom": 37.61, "magnetic_order": "ferromagnetic", "kind_of_order_is_decided_in_this_method": false, "net_moment_μB_per_formula_unit": 6.0, "formation_energy_with_spin_orbit_eV_per_atom": -1.202, "band_gap_with_spin_orbit_eV": 0.0, "states_at_fermi_level_with_spin_orbit_per_eV_per_atom": null, "dimensions_of_bonding": 2, "is_polar": false, "nearest_neighbours_Å": {"Mg–I": 2.93, "Pu–I": 3.19}, "neighbours": {"Mg": "6 I (4 at 2.93 and 2 at 2.97 Å) [MgI₆ octahedron]", "Pu": "6 I (4 at 3.19 and 2 at 3.20 Å) [PuI₆ octahedron, angles 81 to 99°]", "I1": "1 Mg at 2.97 Å and 2 Pu at 3.19 Å", "I2": "2 Mg at 2.93 Å and 1 Pu at 3.20 Å"}, "lowest_mixture_of_other_formulas": [{"formula": "MgI2", "space_group": "P-3m1", "share_of_atoms": 0.5, "formation_energy_eV_per_atom": -1.223, "structure_is_from": "the Materials Project"}, {"formula": "PuI2", "space_group": "I4/mmm", "share_of_atoms": 0.5, "formation_energy_eV_per_atom": -1.401, "structure_is_by_analogy": true}], "energy_above_that_mixture_meV_per_atom": 45}, "notes_on_the_results": {"notes": ["The values with spin–orbit coupling rest on a further run, with no atom moved and the spins started along c. All the others leave it out. With Pa to Cm we haven't tested the coupling's effect on the formation energy against measurement, and it can differ much between functionals and between programs. The states vary steeply with energy near the Fermi level, so their average can be far from the density at that level itself.", "The states at the Fermi level are averaged over about 0.1 eV. Its bands overlap so little that this average may be what gives it most of them, so they and the Sommerfeld coefficient are only rough.", "Through its 6 I, Mg shares edges with 2 Mg and 4 Pu. Through its 6 I, Pu shares edges with 4 Mg and 2 Pu.", "The strongest bonds, judged by their lengths, form layers, and the shortest contact between those is I–I at 4.15 Å.", "The formation energy is relative to hcp Mg, distorted δ-Pu (not its usual form, antiferromagnetic in r²SCAN+rVV10, unlike the real metal) and solid I₂.", "The magnetic order is undecided, since the lowest states are too close to rank with confidence.", "Any gap is under 0.05 eV, as the valence and conduction bands touch or nearly do. They are at most 0.02 eV apart. DFT can miss strong correlation in the 5f bands of plutonium, so the real states at the Fermi level may be quite different.", "With spin–orbit coupling it has no gap, as the valence and conduction bands, of both spins together, touch."]}, "run_times": {"relaxation_and_ground_state": ["The learned potential PET-OMat, first guess at the structure, which DFT may not use (6 atoms): 13 s on 4 vCPUs (Intel Xeon).", "r²SCAN+rVV10 single point, 5 runs (6 atoms, spin-polarised): from 72 s to 1.7 min (both of those: 120 k-points, light settings) on 4 vCPUs (Intel Xeon), summing to 7.2 min.", "r²SCAN+rVV10 single point, 13 runs (spin-polarised): from 12 s (12 atoms, 4×4×4 k-mesh, light settings) to 88 s (24 atoms, 32 k-points, light settings) on 16 vCPUs, summing to 6.0 min.", "r²SCAN+rVV10 relaxation, 5 runs (spin-polarised): from 59 s (6 atoms, 400 k-points, 2 steps) to 4.5 min (12 atoms, 210 k-points, 2 steps) on 16 vCPUs, summing to 13 min.", "r²SCAN+rVV10 single point with band energies, 5 runs (6 atoms, 420 k-points, spin-polarised): from 31 s (bands at 6 k-points) to 1.8 min (bands at 19 k-points) on 16 vCPUs, summing to 6.0 min.", "r²SCAN+rVV10 single point with density of states (6 atoms, 105 k-points, 840-point k-mesh for the density of states, spin-polarised): 21 s on 16 vCPUs (AMD EPYC).", "r²SCAN+rVV10+SOC single point with density of states (6 atoms, 105 k-points, 840-point k-mesh for the density of states): 9.0 min on 16 vCPUs (Intel Xeon).", "r²SCAN+rVV10+SOC single point with band energies (6 atoms, 105 k-points, bands at 14 k-points): 5.9 min on 16 vCPUs (Intel Xeon).", "Together these used 11 vCPU-hours."]}}